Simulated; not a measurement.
{"formula": "TbPtSi", "space_group": "Pnma", "property": "Bader charges", "method": {"name": "r²SCAN, with Bader's analysis of the density", "program": "our DFT code", "known_error": "In our tests on ten compounds of lanthanides with 4f in the core, our DFT code's charge on the lanthanide was 0.03 to 0.08 e higher than VASP's, and no other element's differed by more."}, "notes": ["A Bader charge is not an oxidation state: in a salt it's usually smaller, and in an alloy it also counts how the atoms share the space.", "Our own script averages the atoms' charges, and gives any maximum of the density on a bond between two like atoms of a non-metal or metalloid to those atoms.", "Electrons between the atoms, as in an electride, count as an atom's unless the density has a maximum there.", "The values leave out spin–orbit coupling.", "The remaining notes are on the crystal's structure and ground state.", "A real form can lie above another if it is made at high pressure or temperature. DFT can also misrank two forms, as r²SCAN puts rutile above anatase, and hcp Co above bcc.", "Tb is calculated as trivalent, with its 4f electrons held in the core, so their moment and levels are left out. Its PAW file is pslibrary's, regenerated with an added f projector that was set by agreement with VASP.", "The ground state's values with spin–orbit coupling are our DFT code's without it, plus the changes that VASP finds in r²SCAN, since our DFT code can't add it with our PAW files that hold 4f electrons in the core."], "structure": {"cell": {"a": 7.037, "b": 4.285, "c": 7.445}, "sites": [["Tb", "4c", 0.004, 0.25, 0.201], ["Pt", "4c", 0.3005, 0.25, 0.9154], ["Si", "4c", 0.1861, 0.25, 0.5877]], "relaxed_in": "r²SCAN", "starting_structure": "a calculated one from the Materials Project"}, "values": {"mean_charges_e": {"Tb": 1.65, "Pt": -1.69, "Si": 0.04}, "mean_basin_volumes_Å3": {"Tb": 15.8, "Pt": 24.4, "Si": 15.9}}, "ground_state": {"method": "r²SCAN", "program": "our DFT code", "energy_above_hull_meV_per_atom": 11, "magnetic_order_without_4f_moments": "none"}, "notes_on_the_results": {"notes": ["The remaining notes are on the crystal's structure and ground state.", "The crystal lies 11 meV per atom above another structure of this formula, one from Alexandria in space group Imm2."]}, "run_times": {"this_property": ["Our DFT code, r²SCAN single point with Bader charges (12 atoms, 400 k-points): 14 s on 16 vCPUs (AMD EPYC)."]}}